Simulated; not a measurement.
{"formula": "Ag3BiCd2O6", "space_group": "C2/m", "property": "point defect", "of": {"defect": "In on Cd's site"}, "method": {"name": "r²SCAN supercell at one k-point, searched from several starting structures in PBEsol, corrected for its size, and set against HSE06's band edges", "program": "VASP 6.6.1, with our DFT code for the band edges and the permittivity, and pydefect 0.10.1 for the correction", "known_error": "Twenty donors' levels were 0.15 eV from measured ones on average, but the seven deeper than 0.1 eV were 0.4 off and the worst 1.4; formation energies were 0.5 eV off for Schottky and Frenkel pairs, nearly all in halides, and a like calculation of neutral oxygen vacancies was 0.8 eV off; those tests had no host whose gap r²SCAN closes."}, "notes": ["Charges from +1 to −1 were calculated, in a supercell of 48 atoms whose images lie 9.5 Å apart. There, at one mean-value k-point, away from Γ, VASP relaxed eight defect structures with PBEsol, and then, with r²SCAN, the best at each charge that the defect held. A relaxation stops, often at its first step in the second functional, once it is predicted to gain under 4 meV more in the first or 8 meV in the second, and that gain is counted. One that runs out of steps may have up to 50 meV left. The size correction (after Kumagai and Oba) uses a static permittivity of 7.0 to 9.0 by axis, from our DFT code's perturbation theory with r²SCAN. That functional gives this crystal next to no gap, so the permittivity is a rough one, from a coarse k-mesh that avoids the points of high symmetry, and with the response to a field in HSE06.", "The values leave out spin–orbit coupling.", "The remaining notes are on the crystal's structure and ground state.", "r²SCAN puts Cu's and Ag's filled d levels too high, so such a compound's gap is typically 0.8 to 1.5 eV too narrow, and can close."], "caution": "Some of these results are doubtful; see the notes after them.", "structure": {"cell": {"a": 5.834, "b": 10.142, "c": 6.689, "beta": 107.87}, "sites": [["Ag", "2a", 0, 0, 0], ["Ag", "4g", 0, 0.3494, 0], ["Bi", "2d", 0, 0.5, 0.5], ["Cd", "4h", 0, 0.1669, 0.5], ["O", "4i", 0.1289, 0, 0.3252], ["O", "8j", 0.0926, 0.3454, 0.325]], "relaxed_in": "r²SCAN", "starting_structure": "a guess, made by putting other elements into another crystal's structure, and relaxing or resizing it with learned potentials"}, "values": {"host_band_gap_eV": 0.75, "stable_charges": [0, -1], "further_charges_may_be_stable": true, "transition_levels": [{"charges": "0/-1", "above_valence_band_eV": null, "below_conduction_band_eV": null}], "formation_energy_with_fermi_level_at_valence_band_top_eV": {"0": null, "-1": 1.05}, "formation_energy_with_fermi_level_in_mid_gap_eV": 0.68, "growth_for_these_energies": {"chemical_potentials_from_elements_at_0_K_eV": {"In": -3.83, "Cd": -1.94}, "in_equilibrium_with": ["elemental Ag", "solid CdO from the Materials Project", "solid AgInO₂ from the Materials Project", "solid Bi₂CdO₄ from the Materials Project"]}}, "ground_state": {"method": "r²SCAN", "program": "our DFT code", "energy_above_hull_meV_per_atom": 0, "magnetic_order": "none"}, "notes_on_the_results": {"notes": ["Aligned by the mean electrostatic potential, HSE06's valence-band top lies 0.64 eV below r²SCAN's, and its conduction-band bottom 0.17 eV above r²SCAN's, whose bands overlap by 0.05 eV with the supercell's settings. Since its bands meet or nearly do, r²SCAN's edges needn't be the same states as HSE06's, so whatever rests on them is rough. Unless it is said below, a deep level stays put while those edges move, so its depth changes by that edge's shift.", "The level (0/−1) isn't settled: at a charge of 0, no state was found that holds its hole, but with a calculated band mass of 1.6 free-electron masses that would be bound too tightly for a hydrogen-like model. It isn't known whether the defect can turn positive.", "At a charge of −1, it has 6 O at 2.18 Å, where Cd had 6 O at 2.31 Å.", "By these energies the crystal can't form from O₂ at 1000 K and 1 bar (−1.10 eV for O), so the growth that needs the least of that gas is taken, whether or not it is the best.", "These further numbers aren't settled. With a calculated band mass of 1.6 free-electron masses, a hydrogen-like model would bind the hole at a charge of 0 by roughly 0.33 eV, though it doesn't hold for so tight an orbit.", "By a count of its electrons it could be a donor, but no run at a positive charge gave a state that is counted. r²SCAN's valence band lies above HSE06's, and may cover a donor level. So any level near that band may be wrong, and a positive charge may be stable.", "These numbers aren't settled, and are only for information. With the Fermi level at the valence-band top, the formation energy came out at 0.81 eV or less at a charge of 0. A bound isn't a run's energy, but that of the next charge with a weakly bound carrier added.", "With so narrow a gap in r²SCAN the bands are far from parabolic, so the band mass is rough, and so is a shallow level's depth. Only the nearest neighbours are listed, so longer bonds may be left out."]}, "run_times": {"this_property": ["Our DFT code, r²SCAN single point (12 atoms, 48 k-points): 8 s on 4 vCPUs (AMD EPYC).", "Our DFT code, HSE06 single point with band energies, 2 runs (12 atoms, 100 k-points, bands at 5 k-points): 2.2 to 2.4 min each on 16 vCPUs (AMD EPYC).", "Our DFT code, HSE06 single point (12 atoms, 100 k-points): 90 s on 16 vCPUs (AMD EPYC).", "Our DFT code, r²SCAN single point with band energies (12 atoms, 100 k-points, bands at 4 k-points): 13 s on 4 vCPUs (AMD EPYC).", "Our DFT code, r²SCAN DFPT permittivity and Born charges with their ground state (12 atoms, 45 k-points): 2.7 min on 16 vCPUs (AMD EPYC).", "Our DFT code, HSE06 DFPT permittivity and Born charges with their ground state (12 atoms, 45 k-points): 27 min on 16 vCPUs (AMD EPYC).", "Our DFT code, r²SCAN DFPT Γ-point phonons with their ground state (12 atoms, 45 k-points): 15 min on 16 vCPUs (AMD EPYC).", "pydefect, finite-size charge corrections, 7 runs: 2 to 3 s each on 4 vCPUs (AMD EPYC), summing to 19 s.", "Its runs, timed or not, include those on the perfect crystal, and any on an element, but not those behind its hull of competing phases."]}}